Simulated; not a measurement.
{"what": "Modifying a surface, as before an etch: added HF, on 4H-SiC(000-1), with one H on each top C atom", "coverage": "2 HF molecules in the cell, which is 2.0 per nm², or 1/6 for each (1×1) cell of the unreconstructed face", "series": "The coverage changes, through 1, 2, 3, 4 and 6 in the cell.", "method": "Plane-wave PAW DFT in our DFT code, with a smooth cutoff centred on 570 eV, a Γ-centred 3×3 mesh, a dipole correction, and Gaussian smearing of 0.02 eV, extrapolated to zero. Slabs and gases were relaxed in r²SCAN+rVV10. RPBE, rev-vdW-DF2 and HSE06 are single points on the r²SCAN+rVV10 structures and lattice, and of those only rev-vdW-DF2 has dispersion. The cell keeps the untreated lattice, so a modified layer can be strained. Energies have no zero-point, thermal or spin–orbit terms, and none is a barrier. Each slab's energy had a search for lower electronic states, spin-polarised ones included (a lighter one in HSE06). Each gas is the lowest of a few shapes, in each functional's own lowest spin, which needn't be the measured ground state.", "starting_surface": "C₄₈H₂₄Si₄₈, over 98.3 Å². The slab was cut from the bulk crystal, with 4 bilayers and an H-capped back. The lowest bilayer and its H are held. It ends on a hexagonally stacked bilayer, which is one of this polytype's two sorts of terrace.", "search": "Basin hopping with short anneals, on the learned potentials PET-MAD-XS and PET-MAD-S (1.6), which have no spin, tried 5,377 structures, with the added atoms on the surface, in its bonds and beneath it. From the lowest, 200 more were tried on another learned potential. The lowest structures at a lower coverage (repeated at other sites), at a neighbouring coverage (after a further search) and with other added elements were also tried here, first on a learned potential. The structure shown was missed by this coverage's own search, and made by repeating a lower coverage's changes at other sites. The surface's own atoms could move, but none was added or lost. A structure didn't count if a molecule had come off (but for a hydride that hydrogen bonds hold), if two like added atoms had bonded, if one lay among the held atoms, or if it stood over 6 Å above the starting top. DFT calculated 15 of them and relaxed 4, with PET-MAD-S choosing the optimiser's steps. The lowest in this cell needn't be the real surface's form, nor one that it can reach.", "known_errors": "This kind's check against measurements passed for structures, and missed for energies and levels. In r²SCAN+rVV10, 25 bond lengths of adatoms on metals, Si and Ge were off by a mean 1.3% (0.03 Å), and the commonest site was right in all 30 layers, though for I on Ni(100) the lowest structure was a rebuilt one, and not the measured overlayer. It overbound H, O, Cl and I on metals by a mean 12% of the bond to the free atom (0.41 eV in 14 cases, against a mark of 8%), and by 28% in the four with a halogen. On those 14, rev-vdW-DF2 erred by 12% and RPBE by 5%. They take the lowest calculated coverage, which can be below the measured one. In r²SCAN+rVV10, eight changes of a work function, ionisation energy or electron affinity were off by a mean 38% (0.51 eV, against a mark of 25%), and 11 of 12 measured signs were right. The largest error was 87% (2.6 eV), for O on diamond, where the search found a rebuilt layer that the real surface needn't have. No binding energy was checked on a semiconductor. Against nine measured enthalpies of reactions among main-group gases, the bare electronic energies were off by a mean 2% (0.16 eV) in r²SCAN+rVV10, 8% in RPBE, 5% in rev-vdW-DF2 and 2% in HSE06. Against four of tungsten's fluorides, which also lack spin–orbit coupling, r²SCAN+rVV10 overbound by a mean 7% (0.9 eV). Removal energies haven't been checked against measurements, and aren't etch rates. They can jump by several eV between coverages, with how well the hole heals. Of about 1,600 whose remaining atoms another calculation also reached, a fifth were over 10% lower with the rest in its lowest known form. RPBE's removal energies can be far below the others'. In one test each on Si, TiN and HfO₂, relaxing the slabs in RPBE at its own volume raised them by 1, 5 and 19% (up to 0.65 eV), which closed under a fifth of that difference. A second search, twice as hard and from another seed, ended over 0.05 eV a cell above or below the first in 3 of 78 plain overlayers, and in 33 of 76 rebuilt layers. Those 33 differed by a median 3% of the mean reaction energy (0.04 eV), and four by over 10%. On the same structures and one k-point, VASP differed from our DFT code by a mean 0.7% in both 173 reaction energies (0.01 eV) and 100 removal energies (0.03 eV). Lower structures can still have been missed. A rebuilt layer's shift of levels depends on the structure that its search ended in, which all the methods share. In 76 such layers a second search moved it by a mean 22% (0.24 eV) in r²SCAN+rVV10, and by up to 2 eV, with a change of sign. It moved 78 plain overlayers' shifts by a mean 4%, and seven of those by 0.05 to 0.5 eV.", "lowest_structure_in_r²SCAN+rVV10": "Back bonds broken in the cell: 2. Added atoms that lie beneath a neighbour: 0. Atoms other than H, N, O, S and halogens that lie over 1.2 Å from the starting places that they best match: 2 Si (up to 1.3 Å). Still whole: 0 of the 2 HF.", "reaction_energies_eV (negative is downhill)": [{"reaction": "HF(g) → HF(surface, split or whole)", "mean_from_the_starting_surface": {"r²SCAN+rVV10": -0.93, "RPBE": -0.53, "rev-vdW-DF2": -0.79, "HSE06": -0.65}, "methods_on_its_sign": "they agree", "mean_from_1_to_2_in_the_cell": {"r²SCAN+rVV10": -0.91, "RPBE": -0.51, "rev-vdW-DF2": -0.77, "HSE06": -0.62}}], "taking_off_an_atom": {"about": "The energy to take one atom of the surface into the gas, alone or with ligands from within 5 Å. PET-MAD-S ranked up to 12 unlike atoms that have enough within that reach, mostly with only their own and the nearest others, and DFT relaxed what the easiest of those left behind. That had no further search, so each value is an upper bound on its reaction's energy in this cell. A lone atom was taken from a modified site. Bonds and moves are net changes, since a like atom can drop into the hole. Only these products were tried.", "from_this_surface": [{"leaves_as": "SiF(g)", "its_unpaired_electrons_in_r²SCAN+rVV10": 1, "energy_eV": {"r²SCAN+rVV10": 8.92, "RPBE": 8.02, "rev-vdW-DF2": 8.76, "HSE06": 8.86}, "methods_on_the_sign": "they agree", "bonds_cut": {"C–Si": 3}, "its_ligands": "It had 1 of its 1 ligand already.", "atoms_tried": 4, "largest_move_of_the_rest_Å": 1.37}], "from_the_starting_surface": [{"leaves_as": "Si(g)", "its_unpaired_electrons_in_r²SCAN+rVV10": 2, "energy_eV": {"r²SCAN+rVV10": 12.43, "RPBE": 11.65, "rev-vdW-DF2": 12.36, "HSE06": 12.65}, "methods_on_the_sign": "they agree", "bonds_cut": {"C–Si": 4}, "atoms_tried": 1, "largest_move_of_the_rest_Å": 0.59, "with_the_rest_in_its_lowest_known_form": {"about": "Another calculation reached a lower structure of the remaining atoms, by taking SiH₄ off the surface with added H (4 in the cell). Getting there from this one may take several hops, which weren't calculated.", "energy_eV": {"r²SCAN+rVV10": 11.87, "RPBE": 10.19, "rev-vdW-DF2": 10.94, "HSE06": 11.71}}}]}, "the_modified_layer": {"about": "All in r²SCAN+rVV10, as means over each group. For the surface's own atoms, two numbers are the values before and after the modification. Bonds are judged by distance. A back bond joins two of the starting surface's atoms, other than H and terminal groups, and counts as broken once it's 25% longer or another atom has gone into it. ICOHP (more negative for a stronger covalent bond, and not a bond energy) and the bond order ICOBI come from our DFT code's own, still provisional projection, and compare only between bonds of the same elements. Bader's charges are left out where their basins are in doubt. Löwdin's depend on the projection, and show only trends.", "added_atoms": [{"atoms": "2 F, bonded to 1 Si", "height_over_those_Å": 1.62, "Bader_charge_e": -0.89, "Löwdin_charge_e": -0.51, "F–Si": {"length_Å": 1.623, "ICOHP_eV": -8.32, "ICOBI": 0.63}}, {"atoms": "2 H, bonded to 1 C", "height_over_those_Å": 1.09, "Bader_charge_e": -0.04, "Löwdin_charge_e": 0.15, "H–C": {"length_Å": 1.089, "ICOHP_eV": -8.96, "ICOBI": 0.88}}], "lowest_and_highest_added_atom_over_the_starting_top_Å": [-2.62, 1.18], "mean_distance_to_the_nearest_like_added_atom_Å": {"H": 2.99, "F": 3.45}, "the_surface's_atoms": [{"atoms": "2 C, bonded to 1 H of the added atoms", "rise_Å": -0.12, "Bader_charge_e": [-2.89, -2.16], "change_of_Löwdin_charge_e": 0.1, "back_bonds_an_atom": {"before": 4.0, "kept": 3.0, "broken": 1.0}, "kept_back_bonds": {"to": "Si", "length_Å": [1.884, 1.866], "ICOHP_eV": [-7.2, -7.37], "ICOBI": [0.824, 0.833]}}, {"atoms": "2 Si, bonded to 1 F of the added atoms", "rise_Å": 1.26, "Bader_charge_e": [2.91, 3.01], "change_of_Löwdin_charge_e": 0.26, "back_bonds_an_atom": {"before": 4.0, "kept": 3.0, "broken": 1.0}, "kept_back_bonds": {"to": "C", "length_Å": [1.873, 1.882], "ICOHP_eV": [-7.27, -7.41], "ICOBI": [0.843, 0.842]}}], "broken_back_bonds_in_the_cell": 2}, "levels_eV": {"about": "The edges are the highest filled and lowest empty levels on the mesh, from the vacuum over the top face. The whole slab's are often states of its untreated back, so the upper half's take only levels with a third or more of their weight above about the starting slab's middle, and can jump by 1 eV or more as a level crosses that share. They are a thin slab's, which may be surface states, and aren't the bulk's ionisation energy or electron affinity.", "edges": {"r²SCAN+rVV10": {"before": {"whole_slab": [-4.09, -1.16], "upper_half": [-4.09, -1.16]}, "after": {"whole_slab": [-5.11, -2.18], "upper_half": [-5.11, -2.18]}}, "HSE06": {"before": {"whole_slab": [-4.46, -0.96], "upper_half": [-4.46, -0.96]}, "after": {"whole_slab": [-5.51, -2.01], "upper_half": [-5.51, -2.01]}}}, "rise_of_the_vacuum_level_over_the_held_atoms'_potential": {"r²SCAN+rVV10": 1.02, "RPBE": 0.98, "rev-vdW-DF2": 0.98, "HSE06": 1.04}}, "other_structures": {"others_that_r²SCAN+rVV10_relaxed_to_within_0.01_to_0.2_eV_a_cell": 2}, "structure": {"about": "Relaxed in r²SCAN+rVV10, in Cartesian Å, and without its 60 deepest atoms.", "cell": [[10.652, 0.0, 0.0], [-5.326, 9.225, 0.0], [0.0, 0.0, 30.0]], "added": ["F 1.67 9.04 13.92", "F 7.00 3.26 13.92", "H 7.12 0.04 10.12", "H 7.12 3.03 10.12"], "others": ["H 8.57 1.54 13.06", "H -2.39 5.08 12.83", "H 2.93 7.22 12.83", "H 4.82 0.01 12.82", "H 4.82 3.07 12.82", "H -5.32 9.22 12.75", "H 0.01 3.08 12.75", "H 0.01 6.15 12.75", "H 5.33 6.15 12.75", "H -2.67 7.69 12.74", "H 2.66 4.61 12.74", "H 2.67 1.54 12.74", "Si 1.77 9.17 12.30", "Si 7.09 3.13 12.30", "C 8.08 1.54 12.07", "C -2.62 4.69 11.82", "C 2.70 7.61 11.82", "C -0.05 9.22 11.81", "C 5.28 3.08 11.81", "C 0.00 0.01 11.64", "C 0.00 3.07 11.64", "C 0.00 6.15 11.64", "C 5.33 6.15 11.64", "C -2.66 7.69 11.64", "C 2.67 4.61 11.64", "C 2.68 1.54 11.63", "Si 9.72 1.54 11.09", "Si 4.48 1.54 11.07", "Si -0.90 4.60 11.07", "Si 4.43 7.70 11.07", "Si -0.87 7.69 11.07", "Si 4.45 4.61 11.07", "Si 1.78 6.16 11.06", "Si 7.10 6.14 11.06", "Si 1.78 0.01 11.05", "Si 1.78 3.07 11.05", "C 9.74 1.54 9.18", "C 4.45 1.54 9.18", "C -0.89 4.61 9.17", "C 4.43 7.68 9.17", "C -0.88 7.70 9.17", "C 4.44 4.60 9.17", "C -3.55 6.14 9.17", "C 1.78 6.16 9.17", "C 1.77 0.00 9.16", "C 1.77 3.07 9.16", "C 7.11 0.00 9.03", "C 7.11 3.07 9.03", "Si 10.64 0.00 8.54", "Si -0.01 3.07 8.54", "Si 0.00 6.15 8.54", "Si 5.33 6.15 8.54", "Si -2.66 7.69 8.54", "Si 2.66 4.61 8.54", "Si 2.67 1.54 8.54", "Si 5.31 0.00 8.51", "Si 5.31 3.07 8.51", "Si -2.65 4.63 8.51", "Si 2.67 7.67 8.51", "Si 8.00 1.54 8.47"]}, "beyond_DFT": {"method": "The RPA is exact exchange and the random-phase approximation's correlation on PBEsol's orbitals, in our DFT code, as single points without spin on the r²SCAN+rVV10 structures, and rSE adds renormalised single excitations. The slabs have one shifted k-point, or 2×2 where that needed a large correction, and 10 Å or more of vacuum, and the response a cutoff of 200 eV, with our DFT code's own corrections for the mesh and that cutoff. A 2×2 mesh moved three such energies by at most 2%, and six with large corrections by 1 to 22% (about 0.02 eV at most). 400 eV moved three on Si(100) by about 1%. These values haven't been checked against measurements.", "k_mesh": "1×1", "reaction": "HF(g) → HF(surface, split or whole)", "mean_from_the_starting_surface_eV": {"RPA": -0.7, "RPA+rSE": -0.9}}, "run_times": ["r²SCAN+rVV10 relaxation of the starting surface in our DFT code, with other functionals' single points (120 atoms): 1,054 s on 16 vCPUs (Intel Xeon).", "r²SCAN+rVV10 relaxations of a gas in our DFT code, with other functionals' single points, 3 runs (1 to 2 atoms): 470 to 1,851 s each on 8 vCPUs (AMD EPYC).", "relaxations with the treatment undone, on the learned potential PET-MAD-S (1.6): 33 s on 16 vCPUs (Intel Xeon 6975P-C).", "r²SCAN+rVV10 relaxations of the surfaces that products leave behind, in our DFT code, with other functionals' single points, 2 runs (119 to 122 atoms): 1,222 to 2,658 s each on 16 vCPUs (AMD EPYC, Intel Xeon).", "HSE06 single points in our DFT code, from r²SCAN+rVV10's states, 2 runs (120 to 124 atoms): 54 to 67 s each on one H100.", "basin hopping on the learned potentials PET-MAD-XS and PET-MAD-S (1.6), 3 runs (124 atoms): 1,409 to 1,493 s each on 16 vCPUs (AMD EPYC).", "random changes to structures, with no calculation: 9 s on 4 vCPUs (AMD EPYC).", "relaxations with a learned potential, and not DFT, 3 runs (124 atoms): 1 to 10 s each on one shared H100.", "r²SCAN+rVV10 relaxations of a coverage's candidates in our DFT code, with other functionals' single points, 2 runs (124 atoms): 482 to 1,529 s each on 16 vCPUs (AMD EPYC, Intel Xeon).", "a look for atoms to remove, on the learned potential PET-MAD-S (1.6): 59 s on 16 vCPUs (Intel Xeon).", "the RPA on PBEsol's orbitals, in our DFT code, 2 runs (120 to 124 atoms): 32 s each on one H100.", "the RPA on PBEsol's orbitals, in our DFT code (2 atoms): 10 s on one H200."]}